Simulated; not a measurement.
{"material": "amorphous Hf₆₃La₃₇ oxide", "nominal_atomic_percent": {"Hf": 22.38, "La": 13.14, "O": 64.48}, "how_its_cells_were_made": "The learned potential PET-MAD-S 1.6 cooled 6 melts of about 101 atoms (starting temperature 4300 to 4500 K) at 96 to 99 K/ps, with its pressure corrected to DFT's, to 45% of their starting temperature, and then to 300 K in a few ps. VASP, in r²SCAN+rVV10 without spin, then relaxed each glass's atoms and volume at 0 K. Springs kept the hot anions from pairing. So fast a quench leaves more disorder than a real glass has, and the composition may really crystallise or unmix.", "cell": "Number 1 of 6. One cell's values scatter about the glass's.", "atoms_in_the_cell": {"Hf": 23, "La": 14, "O": 67}, "structure": {"method": "A learned potential's quench, last relaxed in r²SCAN+rVV10 by our DFT code.", "cubic_cell_side_angstrom": 11.333, "positions_angstrom": {"Hf": [[10.12, 6.48, 0.95], [7.88, 4.47, 2.02], [4.84, 5.34, 8.42], [0.58, 8.62, 5.57], [6.3, 10.75, 1.21], [6.59, 4.29, 5.02], [8.43, 4.3, 7.65], [1.81, 6.66, 7.82], [4.65, 2.18, 3.22], [5.66, 8.03, 3.68], [9.4, 2.59, 5.1], [0.69, 9.07, 0.07], [6.05, 10.98, 9.07], [1.32, 5.27, 10.63], [4.23, 8.91, 6.55], [2.02, 3.87, 2.05], [7.41, 5.72, 10.51], [10.22, 7.34, 9.09], [2.45, 7.84, 3.0], [10.35, 1.75, 2.3], [8.52, 9.52, 10.56], [2.78, 0.37, 1.38], [0.65, 1.47, 10.79]], "La": [[4.86, 5.55, 1.43], [4.45, 2.07, 6.99], [4.54, 2.55, 10.65], [0.46, 3.19, 7.75], [8.31, 2.18, 10.72], [8.17, 7.97, 6.37], [10.6, 5.6, 4.48], [1.41, 0.59, 4.88], [3.38, 5.46, 5.08], [9.53, 9.78, 3.15], [9.75, 11.17, 7.61], [4.09, 8.4, 10.71], [6.83, 0.02, 4.94], [2.28, 10.92, 8.3]], "O": [[10.92, 3.15, 3.73], [2.21, 8.48, 6.88], [6.06, 8.86, 5.59], [10.52, 9.36, 10.02], [10.21, 1.21, 0.3], [8.36, 10.45, 0.99], [10.1, 4.29, 6.35], [9.04, 4.88, 0.16], [3.85, 3.73, 8.79], [6.99, 6.24, 1.21], [2.18, 1.76, 6.84], [6.7, 4.45, 8.84], [2.79, 5.78, 2.76], [0.43, 10.41, 6.45], [11.2, 7.59, 7.34], [6.25, 0.84, 10.96], [4.49, 7.84, 2.07], [4.76, 9.43, 8.48], [6.57, 3.96, 0.16], [5.98, 0.83, 2.56], [4.25, 10.45, 0.9], [10.63, 1.57, 6.26], [11.05, 0.13, 3.19], [0.32, 0.79, 8.97], [2.63, 1.08, 10.77], [5.6, 2.25, 4.97], [6.52, 0.29, 7.27], [5.48, 6.4, 10.14], [8.78, 5.98, 8.79], [0.47, 5.16, 1.26], [9.36, 2.91, 8.74], [3.65, 10.76, 6.22], [2.81, 6.27, 9.55], [8.78, 1.16, 3.88], [6.42, 9.48, 10.69], [5.09, 4.44, 6.48], [8.65, 2.7, 1.67], [1.43, 9.4, 3.89], [10.09, 7.97, 4.83], [1.3, 6.88, 4.54], [0.15, 7.02, 10.76], [9.29, 5.97, 2.64], [0.32, 5.59, 8.82], [0.83, 3.36, 10.19], [8.77, 7.44, 10.88], [2.06, 9.19, 9.88], [6.8, 9.56, 2.98], [8.7, 8.71, 8.42], [4.46, 0.83, 8.95], [10.62, 8.39, 1.54], [7.64, 5.65, 6.2], [1.8, 5.08, 6.67], [0.99, 2.17, 1.58], [3.63, 2.39, 1.46], [4.03, 6.79, 7.23], [7.73, 2.92, 6.27], [1.05, 10.9, 0.75], [2.94, 4.52, 0.35], [5.89, 6.13, 4.11], [3.83, 8.05, 4.56], [3.25, 0.61, 3.33], [8.34, 4.12, 4.01], [5.92, 3.89, 2.9], [8.19, 11.2, 9.46], [2.14, 8.07, 1.04], [2.97, 3.38, 3.83], [8.7, 10.18, 5.63]]}}, "density": {"method": "The volume that VASP's r²SCAN+rVV10 gave after the learned potential's quench.", "known_error": "It was 4% from the measured density (root mean square) in 45 oxide glasses and dense films.", "g_per_cm3": 8.13}, "thermal_conductivity": {"method": "Calculated by the harmonic theory of Allen and Feldman, in r²SCAN+rVV10 without spin, by our plane-wave PAW DFT code. That relaxed the cell's atoms again at its volume, to 0.003 eV/Å, and found its force constants by perturbation theory, at 500 eV and Γ. They were interpolated to 4×4×4 wavevectors, with the long-ranged forces of the Born charges. A mode's diffusivity sums its couplings to the others by the heat flux, and we gave that sum's delta function a Gaussian's standard deviation of 0.96 meV, which is four spacings of the lower half of the modes. The modes have Bose–Einstein statistics, and the structure is frozen at every temperature. Anharmonicity, the long free paths of sound waves, any electrons' heat and a film's interfaces are left out.", "known_error": "It usually reads low, and it failed its check on films. For about 55 bulk oxide glasses at room temperature, it gave a median 0.8 of the measured value, and 0.65 to 1.1 for eight in ten. About a quarter of those were measured as diffusivities, which we multiplied by our own heat capacities. For 19 oxide and nitride films the median was 0.8 too, but that range was 0.5 to 1.6, and it predicted the changes between one laboratory's films no better than assuming none. In–Zn and In–Ga–Zn oxides read 0.45 to 0.75, and no oxide of Hf or Zr could be checked. Other temperatures are nearly unchecked, and the cold values can be much lower still, as Si₃N₄'s was at 100 K.", "at_300_k_w_per_m_k": 0.779, "along_x_y_and_z_at_300_k_w_per_m_k": [0.77, 0.717, 0.849], "by_temperature_w_per_m_k": {"100 K": 0.41, "150 K": 0.553, "200 K": 0.656, "250 K": 0.729, "300 K": 0.779, "400 K": 0.839, "500 K": 0.872, "600 K": 0.891}}, "dielectric_response": {"method": "Perturbation theory in r²SCAN+rVV10 by our DFT code, on a shifted 2×2×2 mesh, with the ions' part from the harmonic modes at Γ. One soft mode can dominate that part in a cell.", "known_error": "These weren't themselves checked against measurements. In 356 oxide cells both constants were a median 2% above those of a method in VASP, whose static constant erred by about 25% against measured oxides. That one was 1.6 to 1.8 times too high for five of nine films with much La or Zr, and only 0.4 to 0.6 of the four highest measured constants, those of Nb₂O₅, SrTa₂O₆, LaLuO₃ and a bismuth borate.", "electronic_dielectric_constant": 4.27, "static_dielectric_constant": 20.7, "mean_born_charges_e": {"Hf": 4.82, "La": 4.22, "O": -2.54}}, "run_times": ["r²SCAN+rVV10 relaxation, perturbation theory with a field and Allen–Feldman sums in our DFT code (104 atoms): 1,074 s on 16 vCPUs (AMD EPYC)."]}